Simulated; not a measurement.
{"formula": "C10H10N4O6Zn", "space_group": "P2_1/c", "property": "refractive index and optical absorption", "method": {"name": "r²SCAN+rVV10 by independent particles, moved to HSE06's gap, without excitons, local fields, phonons or spin–orbit coupling", "program": "dft", "known_error": "In our tests on three crystals of molecules or rare-gas atoms the refractive index was 6 to 9% too high, partly because their relaxed cells are denser than the measured ones."}, "notes": ["Local fields, which are strong in a molecule or a molecular ion, would lower the index most along its bonds, and can halve the birefringence, though they hardly changed a carbonate's.", "The onsets rest on HSE06's gap, which is too narrow in such crystals, and leave out excitons, which lower a real edge and so take back much of that error, or reverse it. In our two tests, that gap lay 0.3 and 0.4 eV above the measured edge of absorption.", "Coordinates of k are in the reciprocal axes of the conventional cell.", "The remaining notes are on the crystal's structure and ground state.", "In a crystal of molecules, the gap in r²SCAN+rVV10 was typically 35 to 45% narrower than by G₀W₀ in our tests."], "values": {"refractive_index_at_long_wavelengths": 1.76, "electronic_permittivity": 3.08, "refractive_index_at_589_nm": 1.79, "refractive_index_at_589_nm_by_polarisation": {"at 50° from a": 1.54, "along b": 1.88, "at 37° from c": 1.92}, "birefringence_at_long_wavelengths": 0.358, "birefringence_at_589_nm": 0.386, "abbe_number": 31, "onset_of_direct_absorption_at_1_per_μm_eV": 4.16, "onset_above_band_gap_eV": 0.06, "onset_of_direct_absorption_at_10_per_μm_eV": 5.44, "direct_absorption_at_589_nm_per_μm": 0, "efficiency_of_an_ideal_solar_cell_0.5_μm_thick_by_direct_absorption_percent": 0.0}, "structure": {"cell": {"a": 5.167, "b": 11.639, "c": 9.521, "beta": 103.78}, "sites": [["Zn", "2a", 0, 0, 0], ["C", "4e", 0.0032, 0.2332, 0.0974], ["C", "4e", 0.0562, 0.1498, 0.6157], ["C", "4e", 0.1857, 0.6704, 0.3288], ["C", "4e", 0.2259, 0.103, 0.5394], ["C", "4e", 0.3306, 0.1751, 0.4503], ["O", "4e", 0.2141, 0.5632, 0.3548], ["O", "4e", 0.2982, 0.7265, 0.25], ["O", "4e", 0.3294, 0.5391, 0.6829], ["N", "4e", 0.1164, 0.1694, 0.0125], ["N", "4e", 0.279, 0.2129, 0.9383], ["H", "4e", 0.0335, 0.5989, 0.8135], ["H", "4e", 0.2774, 0.0127, 0.5484], ["H", "4e", 0.3544, 0.6217, 0.6984], ["H", "4e", 0.4608, 0.1454, 0.3837], ["H", "4e", 0.4987, 0.508, 0.669]], "relaxed_in": "r²SCAN+rVV10", "starting_structure": "a measured one from the Crystallography Open Database"}, "ground_state": {"method": "r²SCAN+rVV10", "program": "dft", "energy_above_hull_meV_per_atom": 236, "magnetic_order": "none"}, "notes_on_the_results": {"notes": ["Every transition is moved up by 1.37 eV, which makes the least direct gap 4.10 eV, as in HSE06. That is also its band gap.", "The transition across r²SCAN+rVV10's least direct gap, at a point near k = (0.5, 0.33, 0), is weak: its Kane energy 2|p|²/m is 0.01 eV, as a mean over polarisations. That is summed over the 2 transitions within about 0.03 eV of the lowest. The first transition at that point whose mean Kane energy is 1 eV or more lies 1.57 eV higher.", "Some polarisation reaches 1 per μm at 4.12 eV, and at 4.74 eV all of them do, a spread of 0.62 eV. The first polarisation lies at 31° from c and the last along b, 90° apart. In between, the strongest absorption falls back to 1.5 per μm, at 4.56 eV.", "Up to 11 eV, the mean ε₂, smoothed by 0.1 eV, has peaks of 5.7 at 6.8 eV and 1.7 at 8.8 eV.", "The remaining notes are on the crystal's structure and ground state.", "Its volume ends 5% smaller than in the measured structure from which it began. The calculation leaves out thermal and zero-point expansion."]}, "run_times": {"this_property": ["HSE06 single point with band energies (62 atoms, 20 k-points, bands at 7 k-points): 24 s on 32 vCPUs (AMD EPYC).", "r²SCAN+rVV10 single point with independent-particle optics (62 atoms, 36 k-points, 18-point k-mesh for the optics, 259 bands, k·p interpolation between the k-points): 48 s on 16 vCPUs (Intel Xeon).", "r²SCAN+rVV10 single point with independent-particle optics (62 atoms, 36 k-points, 1 k-point for the optics, 85 empty bands): 41 s on 16 vCPUs (Intel Xeon).", "Together these used 37 vCPU-minutes."]}}